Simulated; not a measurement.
{"material": "β-Al₀.₇₅Ga₁.₂₅O₃/β-Al₁.₅In₀.₅O₃ on β-Ga₂O₃(010)", "family": "junctions of β-Ga₂O₃'s alloys", "design": {"substrate": "beta-Ga2O3", "face": "010", "first": "beta-Al0.75Ga1.25O3", "second": "beta-Al1.5In0.5O3"}, "junction": "β-Al₀.₇₅Ga₁.₂₅O₃/β-Al₁.₅In₀.₅O₃ on β-Ga₂O₃(010)", "structure": "β-gallia", "substrate": "β-Ga₂O₃", "face": "(010)", "method": {"program": "dft", "version": "0.2.0 for most permittivities and relaxations of superlattices", "settings": "PAW at 520 eV. Each layer is relaxed in r²SCAN as a strained bulk crystal. Its band edges are those of a dielectric-dependent hybrid, which is PBE0 with its share of exact exchange set once to the inverse of the layer's electronic permittivity in r²SCAN. r²SCAN adds the shifts from a finer k-mesh and from spin–orbit coupling. The potentials at the atoms of an r²SCAN superlattice line up the two layers, whose middles are held while the interfaces relax, and the barriers are the mean of its two interfaces'."}, "check_against_measurements": {"summary": "The barrier for electrons was compared with 10 measured junctions of β-(Al,Ga)₂O₃ on β-Ga₂O₃ (Bhuiyan et al., 2020, 2021 and 2023; Wakabayashi et al., 2018), each a valence offset from photoemission plus measured gaps, with up to 52% Al, which was rounded to eighths. Its mean error was 0.07 eV in a value and 0.12 eV in a change between two junctions, but nine of the ten come from one laboratory and are uncertain by 0.15 to 0.2 eV, and four are on (100), which isn't offered here since its calculated value depends by up to 0.2 eV on where the alloy's cell is cut. The barrier for holes, on which the type of alignment rests, failed its check, and the face's effect, alloys with In or more Al, other substrates and the gaps are unchecked.", "properties": {"barrier for electrons": {"bar": "met", "least_change_taken_as_resolved": "0.2 eV"}}, "failed": {"barrier for holes": "an error in a change of 0.133 eV, against a bar of 0.06 and 0.125 for predicting no change"}}, "warnings": "An alloy is one small ordered cell, the interfaces are undoped, and the atoms don't vibrate. Whether a layer could be grown, or would relax its strain, separate or take another structure, is untested.", "definitions": "The barrier for electrons is the second layer's conduction edge less the first's, and that for holes is the first's valence edge less the second's. Of the four methods, the last is the result, and the only one that the check against measurements speaks of. The substrate only sets the lattice in the plane. Strain is positive under tension, against a lattice that in an alloy is interpolated linearly between calculated ones.", "barriers_from_the_first_layer_into_the_second_eV": {"r²SCAN": {"electrons": 0.066, "holes": 0.097}, "HSE06": {"electrons": -0.027, "holes": 0.099}, "dielectric-dependent hybrid": {"electrons": 0.042, "holes": 0.254}, "that hybrid with spin–orbit coupling": {"electrons": 0.042, "holes": 0.255}}, "calculated_alignment": "between straddling and staggered, as one barrier is under 0.1 eV", "layers": [{"material": "β-Al₀.₇₅Ga₁.₂₅O₃", "is_an_ordered_model_of_an_alloy": true, "strains_along_the_cell_vectors_in_the_plane_percent": [1.24, 1.39], "principal_strains_in_the_plane_percent": [1.22, 1.45], "strain_along_the_growth_percent": -1.25, "mean_bonds_A": {"Al–O": 1.943, "Ga–O": 1.996, "Ga–O in tetrahedra": 1.851}, "electronic_permittivity_r2scan": 3.47, "share_of_exact_exchange": 0.288, "orbitals_of_the_edges_r2scan": {"valence": {"O 2p": 0.985, "Ga 4p": 0.005}, "conduction": {"O 2s": 0.302, "O 2p": 0.054, "Al 3s": 0.13, "Ga 4s": 0.495, "Ga 4p": 0.018}}, "gap_eV": {"r²SCAN": 3.505, "HSE06": 4.651, "dielectric-dependent hybrid": 5.781, "that hybrid with spin–orbit coupling": 5.781}, "structure_before_relaxing_A": {"symbols": ["O", "O", "O", "O", "O", "O", "O", "O", "O", "O", "O", "O", "Al", "Al", "Al", "Ga", "Ga", "Ga", "Ga", "Ga"], "cell": [[5.809, 0.0, 0.0], [-2.925066, 11.899769, 0.0], [0.0, 0.0, 2.967325]], "positions": [[0.156354, 1.963462, 0.0], [2.764431, 2.05866, 0.0], [0.04208, 5.902285, 0.0], [2.841854, 5.997484, 0.0], [0.119503, 9.841109, 0.0], [2.72758, 9.936307, 0.0], [4.304387, 0.047599, 1.483662], [1.582036, 3.891225, 1.483662], [4.190113, 3.986423, 1.483662], [-1.306179, 7.913346, 1.483662], [1.301898, 8.008545, 1.483662], [-1.420453, 11.85217, 1.483662], [2.990452, 4.045922, 0.0], [-0.106518, 7.853848, 0.0], [1.356015, 1.903963, 1.483662], [1.527919, 9.995806, 1.483662], [4.354899, 1.070979, 0.0], [-1.470965, 10.82879, 0.0], [-0.008432, 4.878905, 1.483662], [2.892366, 7.020864, 1.483662]]}, "structure_after_relaxing_A": {"symbols": ["O", "O", "O", "O", "O", "O", "O", "O", "O", "O", "O", "O", "Al", "Al", "Al", "Ga", "Ga", "Ga", "Ga", "Ga"], "cell": [[5.809, 0.0, 0.0], [-2.925066, 11.899769, 0.0], [0.0, 0.0, 2.95376]], "positions": [[0.21836, 1.962715, 0.0], [2.754704, 2.111545, -0.0], [0.033759, 5.935364, -0.0], [2.833933, 5.91884, 0.0], [0.085036, 9.783703, 0.0], [2.744145, 9.946777, -0.0], [4.305986, 0.058262, 1.47688], [1.589529, 3.864084, 1.47688], [4.138182, 4.002829, 1.47688], [-1.268801, 7.844284, 1.47688], [1.271935, 7.977441, 1.47688], [-1.406892, 11.941722, 1.47688], [2.953981, 4.054633, -0.0], [-0.094406, 7.811038, 0.0], [1.396392, 1.922382, 1.47688], [1.501408, 10.006443, 1.47688], [4.375224, 1.144055, -0.0], [-1.46109, 10.853336, -0.0], [-0.026263, 4.848927, 1.47688], [2.89422, 7.009311, 1.47688]]}}, {"material": "β-Al₁.₅In₀.₅O₃", "is_an_ordered_model_of_an_alloy": true, "strains_along_the_cell_vectors_in_the_plane_percent": [0.64, -0.24], "principal_strains_in_the_plane_percent": [-0.8, 0.88], "strain_along_the_growth_percent": 0.58, "mean_bonds_A": {"In–O": 2.139, "Al–O": 1.971, "Al–O in tetrahedra": 1.776}, "electronic_permittivity_r2scan": 3.22, "share_of_exact_exchange": 0.311, "orbitals_of_the_edges_r2scan": {"valence": {"O 2p": 0.969, "Al 3p": 0.02}, "conduction": {"O 2s": 0.283, "O 2p": 0.092, "In 5s": 0.316, "In 5p": 0.021, "Al 3s": 0.28, "Al 3p": 0.008}}, "gap_eV": {"r²SCAN": 3.667, "HSE06": 4.723, "dielectric-dependent hybrid": 6.077, "that hybrid with spin–orbit coupling": 6.079}, "structure_before_relaxing_A": {"symbols": ["O", "O", "O", "O", "O", "O", "O", "O", "O", "O", "O", "O", "In", "In", "Al", "Al", "Al", "Al", "Al", "Al"], "cell": [[5.809, 0.0, 0.0], [-2.925066, 11.899769, 0.0], [0.0, 0.0, 3.034343]], "positions": [[0.156354, 1.963462, 0.0], [2.764431, 2.05866, 0.0], [0.04208, 5.902285, 0.0], [2.841854, 5.997484, 0.0], [0.119503, 9.841109, 0.0], [2.72758, 9.936307, 0.0], [4.304387, 0.047599, 1.517172], [1.582036, 3.891225, 1.517172], [4.190113, 3.986423, 1.517172], [-1.306179, 7.913346, 1.517172], [1.301898, 8.008545, 1.517172], [-1.420453, 11.85217, 1.517172], [2.990452, 4.045922, 0.0], [-0.106518, 7.853848, 0.0], [1.356015, 1.903963, 1.517172], [1.527919, 9.995806, 1.517172], [4.354899, 1.070979, 0.0], [-1.470965, 10.82879, 0.0], [-0.008432, 4.878905, 1.517172], [2.892366, 7.020864, 1.517172]]}, "structure_after_relaxing_A": {"symbols": ["O", "O", "O", "O", "O", "O", "O", "O", "O", "O", "O", "O", "In", "In", "Al", "Al", "Al", "Al", "Al", "Al"], "cell": [[5.809, 0.0, 0.0], [-2.925066, 11.899769, 0.0], [0.0, 0.0, 3.052527]], "positions": [[0.15338, 1.749455, 0.0], [2.728299, 1.857822, 0.0], [0.085904, 5.69569, 0.0], [2.79803, 6.204079, 0.0], [0.155635, 10.041948, 0.0], [2.730554, 10.150314, 0.0], [4.316944, 0.107835, 1.526264], [1.409403, 3.697843, 1.526264], [4.307347, 3.949836, 1.526264], [-1.423413, 7.949934, 1.526264], [1.474531, 8.201926, 1.526264], [-1.433009, 11.791934, 1.526264], [2.915668, 4.030594, 0.0], [-0.031733, 7.869175, 0.0], [1.305074, 1.728429, 1.526264], [1.57886, 10.17134, 1.526264], [4.338338, 1.009316, 0.0], [-1.454404, 10.890453, 0.0], [0.005141, 4.781101, 1.526264], [2.878793, 7.118669, 1.526264]]}}], "superlattice": {"thicknesses_A": {"β-Al₀.₇₅Ga₁.₂₅O₃": 10.3, "β-Al₁.₅In₀.₅O₃": 10.7}, "atoms_held": [2, 5, 9, 12, 16, 19, 22, 25, 29, 32, 36, 39, 44, 47, 50, 53, 58, 61, 64, 67, 71, 74, 78, 81, 85, 88, 93, 96, 100, 103, 107, 110, 113, 116, 121, 124, 127, 130, 135, 138], "structure_before_relaxing_A": {"symbols": ["O", "O", "O", "O", "O", "O", "O", "O", "O", "O", "O", "O", "O", "O", "O", "O", "O", "O", "O", "O", "O", "O", "O", "O", "O", "O", "O", "O", "O", "O", "O", "O", "O", "O", "O", "O", "O", "O", "O", "O", "O", "O", "Al", "Al", "Al", "Al", "Al", "Al", "Al", "Al", "Al", "Al", "Ga", "Ga", "Ga", "Ga", "Ga", "Ga", "Ga", "Ga", "Ga", "Ga", "Ga", "Ga", "Ga", "Ga", "Ga", "Ga", "Ga", "Ga", "O", "O", "O", "O", "O", "O", "O", "O", "O", "O", "O", "O", "O", "O", "O", "O", "O", "O", "O", "O", "O", "O", "O", "O", "O", "O", "O", "O", "O", "O", "O", "O", "O", "O", "O", "O", "O", "O", "O", "O", "O", "O", "In", "In", "In", "In", "In", "In", "In", "Al", "Al", "Al", "Al", "Al", "Al", "Al", "Al", "Al", "Al", "Al", "Al", "Al", "Al", "Al", "Al", "Al", "Al", "Al", "Al", "Al"], "cell": [[5.809, 0.0, 0.0], [-2.925066, 11.899769, 0.0], [0.0, 0.0, 21.022004]], "positions": [[0.21836, 1.962715, 0.0], [0.21836, 1.962715, 2.95376], [0.21836, 1.962715, 5.90752], [0.21836, 1.962715, 8.86128], [2.754704, 2.111545, 2.95376], [2.754704, 2.111545, 5.90752], [2.754704, 2.111545, 8.86128], [0.033759, 5.935364, 0.0], [0.033759, 5.935364, 2.95376], [0.033759, 5.935364, 5.90752], [0.033759, 5.935364, 8.86128], [2.833933, 5.91884, 2.95376], [2.833933, 5.91884, 5.90752], [2.833933, 5.91884, 8.86128], [0.085036, 9.783703, 0.0], [0.085036, 9.783703, 2.95376], [0.085036, 9.783703, 5.90752], [0.085036, 9.783703, 8.86128], [2.744145, 9.946777, 2.95376], [2.744145, 9.946777, 5.90752], [2.744145, 9.946777, 8.86128], [4.305986, 0.058262, 1.47688], [4.305986, 0.058262, 4.43064], [4.305986, 0.058262, 7.3844], [1.589529, 3.864084, 1.47688], [1.589529, 3.864084, 4.43064], [1.589529, 3.864084, 7.3844], [1.589529, 3.864084, 10.33816], [4.138182, 4.002829, 1.47688], [4.138182, 4.002829, 4.43064], [4.138182, 4.002829, 7.3844], [-1.268801, 7.844284, 1.47688], [-1.268801, 7.844284, 4.43064], [-1.268801, 7.844284, 7.3844], [-1.268801, 7.844284, 10.33816], [1.271935, 7.977441, 1.47688], [1.271935, 7.977441, 4.43064], [1.271935, 7.977441, 7.3844], [1.518174, 0.041953, 1.47688], [1.518174, 0.041953, 4.43064], [1.518174, 0.041953, 7.3844], [1.518174, 0.041953, 10.33816], [2.953981, 4.054633, 0.0], [2.953981, 4.054633, 2.95376], [2.953981, 4.054633, 5.90752], [2.953981, 4.054633, 8.86128], [-0.094406, 7.811038, 2.95376], [-0.094406, 7.811038, 5.90752], [-0.094406, 7.811038, 8.86128], [1.396392, 1.922382, 1.47688], [1.396392, 1.922382, 4.43064], [1.396392, 1.922382, 7.3844], [1.501408, 10.006443, 1.47688], [1.501408, 10.006443, 4.43064], [1.501408, 10.006443, 7.3844], [1.501408, 10.006443, 10.33816], [4.375224, 1.144055, 0.0], [4.375224, 1.144055, 2.95376], [4.375224, 1.144055, 5.90752], [4.375224, 1.144055, 8.86128], [-1.46109, 10.853336, 2.95376], [-1.46109, 10.853336, 5.90752], [-1.46109, 10.853336, 8.86128], [-0.026263, 4.848927, 1.47688], [-0.026263, 4.848927, 4.43064], [-0.026263, 4.848927, 7.3844], [2.89422, 7.009311, 1.47688], [2.89422, 7.009311, 4.43064], [2.89422, 7.009311, 7.3844], [2.89422, 7.009311, 10.33816], [0.15338, 1.749455, 11.864423], [0.15338, 1.749455, 14.91695], [0.15338, 1.749455, 17.969477], [2.728299, 1.857822, 11.864423], [2.728299, 1.857822, 14.91695], [2.728299, 1.857822, 17.969477], [2.728299, 1.857822, -0.0], [0.085904, 5.69569, 11.864423], [0.085904, 5.69569, 14.91695], [0.085904, 5.69569, 17.969477], [2.79803, 6.204079, 11.864423], [2.79803, 6.204079, 14.91695], [2.79803, 6.204079, 17.969477], [2.79803, 6.204079, -0.0], [0.155635, 10.041948, 11.864423], [0.155635, 10.041948, 14.91695], [0.155635, 10.041948, 17.969477], [2.730554, 10.150314, 11.864423], [2.730554, 10.150314, 14.91695], [2.730554, 10.150314, 17.969477], [2.730554, 10.150314, -0.0], [4.316944, 0.107835, 10.33816], [4.316944, 0.107835, 13.390687], [4.316944, 0.107835, 16.443214], [4.316944, 0.107835, 19.495741], [1.409403, 3.697843, 13.390687], [1.409403, 3.697843, 16.443214], [1.409403, 3.697843, 19.495741], [4.307347, 3.949836, 10.33816], [4.307347, 3.949836, 13.390687], [4.307347, 3.949836, 16.443214], [4.307347, 3.949836, 19.495741], [-1.423413, 7.949934, 13.390687], [-1.423413, 7.949934, 16.443214], [-1.423413, 7.949934, 19.495741], [1.474531, 8.201926, 10.33816], [1.474531, 8.201926, 13.390687], [1.474531, 8.201926, 16.443214], [1.474531, 8.201926, 19.495741], [-1.433009, 11.791934, 13.390687], [-1.433009, 11.791934, 16.443214], [-1.433009, 11.791934, 19.495741], [2.915668, 4.030594, 11.864423], [2.915668, 4.030594, 14.91695], [2.915668, 4.030594, 17.969477], [-0.031733, 7.869175, 11.864423], [-0.031733, 7.869175, 14.91695], [-0.031733, 7.869175, 17.969477], [-0.031733, 7.869175, -0.0], [1.305074, 1.728429, 10.33816], [1.305074, 1.728429, 13.390687], [1.305074, 1.728429, 16.443214], [1.305074, 1.728429, 19.495741], [1.57886, 10.17134, 13.390687], [1.57886, 10.17134, 16.443214], [1.57886, 10.17134, 19.495741], [4.338338, 1.009316, 11.864423], [4.338338, 1.009316, 14.91695], [4.338338, 1.009316, 17.969477], [-1.454404, 10.890453, 11.864423], [-1.454404, 10.890453, 14.91695], [-1.454404, 10.890453, 17.969477], [-1.454404, 10.890453, -0.0], [0.005141, 4.781101, 10.33816], [0.005141, 4.781101, 13.390687], [0.005141, 4.781101, 16.443214], [0.005141, 4.781101, 19.495741], [2.878793, 7.118669, 13.390687], [2.878793, 7.118669, 16.443214], [2.878793, 7.118669, 19.495741]]}, "structure_after_relaxing_A": {"symbols": ["O", "O", "O", "O", "O", "O", "O", "O", "O", "O", "O", "O", "O", "O", "O", "O", "O", "O", "O", "O", "O", "O", "O", "O", "O", "O", "O", "O", "O", "O", "O", "O", "O", "O", "O", "O", "O", "O", "O", "O", "O", "O", "Al", "Al", "Al", "Al", "Al", "Al", "Al", "Al", "Al", "Al", "Ga", "Ga", "Ga", "Ga", "Ga", "Ga", "Ga", "Ga", "Ga", "Ga", "Ga", "Ga", "Ga", "Ga", "Ga", "Ga", "Ga", "Ga", "O", "O", "O", "O", "O", "O", "O", "O", "O", "O", "O", "O", "O", "O", "O", "O", "O", "O", "O", "O", "O", "O", "O", "O", "O", "O", "O", "O", "O", "O", "O", "O", "O", "O", "O", "O", "O", "O", "O", "O", "O", "O", "In", "In", "In", "In", "In", "In", "In", "Al", "Al", "Al", "Al", "Al", "Al", "Al", "Al", "Al", "Al", "Al", "Al", "Al", "Al", "Al", "Al", "Al", "Al", "Al", "Al", "Al"], "cell": [[5.809, 0.0, 0.0], [-2.925066, 11.899769, 0.0], [0.0, 0.0, 21.022004]], "positions": [[0.224413, 1.884072, -0.044787], [0.229939, 1.950337, 2.932957], [0.21836, 1.962715, 5.90752], [0.233252, 1.887131, 8.875512], [2.753298, 2.095563, 2.952686], [2.754704, 2.111545, 5.90752], [2.75331, 2.087036, 8.859574], [0.051689, 5.746214, -0.095326], [0.033793, 5.919936, 2.926091], [0.033759, 5.935364, 5.90752], [0.056484, 5.928698, 8.929148], [2.800325, 5.881658, 2.970052], [2.833933, 5.91884, 5.90752], [2.812416, 5.895991, 8.868796], [0.127295, 10.01129, -0.094667], [0.096784, 9.801483, 2.948621], [0.085036, 9.783703, 5.90752], [0.098857, 9.814221, 8.849484], [2.743285, 10.010371, 2.946597], [2.744145, 9.946777, 5.90752], [2.730726, 10.00866, 8.883771], [4.306802, 0.092174, 1.454499], [4.305986, 0.058262, 4.43064], [4.302809, 0.071039, 7.392434], [1.588741, 3.831354, 1.462607], [1.589529, 3.864084, 4.43064], [1.585958, 3.858779, 7.377353], [1.489997, 3.808981, 10.23985], [4.104879, 4.00513, 1.494173], [4.138182, 4.002829, 4.43064], [4.14651, 4.011833, 7.350018], [-1.38018, 7.871076, 1.66838], [-1.268801, 7.844284, 4.43064], [-1.268023, 7.827786, 7.356661], [-1.337294, 7.917416, 10.147691], [1.343557, 8.031397, 1.594245], [1.271935, 7.977441, 4.43064], [1.274863, 7.973499, 7.370448], [1.520159, -0.000702, 1.398166], [1.518174, 0.041953, 4.43064], [1.525174, 0.029003, 7.392243], [1.503898, -0.035178, 10.427015], [2.930311, 4.013732, 0.029145], [2.94195, 4.02822, 2.972801], [2.953981, 4.054633, 5.90752], [2.951619, 4.017744, 8.795566], [-0.086131, 7.828509, 3.009091], [-0.094406, 7.811038, 5.90752], [-0.071237, 7.842067, 8.791023], [1.399146, 1.872522, 1.441431], [1.396392, 1.922382, 4.43064], [1.393873, 1.896791, 7.391122], [1.565219, 10.075322, 1.431271], [1.501408, 10.006443, 4.43064], [1.503151, 10.035565, 7.395878], [1.546482, 10.094776, 10.404248], [4.364311, 1.112867, -0.070816], [4.381964, 1.140832, 2.948765], [4.375224, 1.144055, 5.90752], [4.369893, 1.130768, 8.892095], [-1.440552, 10.869494, 2.929634], [-1.46109, 10.853336, 5.90752], [-1.450173, 10.858126, 8.889933], [-0.037121, 4.788207, 1.469622], [-0.026263, 4.848927, 4.43064], [-0.022718, 4.8705, 7.406092], [2.865001, 6.942428, 1.484222], [2.89422, 7.009311, 4.43064], [2.894281, 6.998032, 7.387583], [2.886275, 7.047623, 10.29982], [0.155282, 1.828708, 11.879773], [0.15338, 1.749455, 14.91695], [0.15136, 1.811982, 17.968058], [2.742388, 1.908226, 11.859587], [2.728299, 1.857822, 14.91695], [2.737178, 1.883753, 17.970946], [2.746672, 2.069157, -0.026873], [0.03815, 5.653161, 11.871031], [0.085904, 5.69569, 14.91695], [0.028468, 5.643515, 17.988449], [2.815344, 6.19023, 11.936236], [2.79803, 6.204079, 14.91695], [2.768742, 6.182267, 17.93477], [2.807075, 5.960925, -0.10305], [0.129015, 10.002527, 11.919551], [0.155635, 10.041948, 14.91695], [0.154224, 10.018866, 17.965446], [2.764689, 10.085684, 11.937811], [2.730554, 10.150314, 14.91695], [2.740789, 10.140169, 17.949004], [2.773296, 10.099771, -0.104661], [4.309507, 0.11209, 10.41757], [4.320908, 0.104783, 13.393277], [4.316944, 0.107835, 16.443214], [4.324189, 0.084518, 19.42631], [1.434358, 3.709005, 13.380726], [1.409403, 3.697843, 16.443214], [1.487191, 3.76723, 19.589052], [4.251262, 4.004616, 10.140749], [4.311456, 3.912488, 13.381586], [4.307347, 3.949836, 16.443214], [4.207496, 3.960436, 19.686323], [-1.421008, 7.961383, 13.380445], [-1.423413, 7.949934, 16.443214], [-1.480962, 7.91068, 19.49592], [1.332678, 8.060789, 10.214811], [1.448117, 8.189823, 13.377505], [1.474531, 8.201926, 16.443214], [1.455509, 8.148378, 19.506899], [-1.430662, 11.821801, 13.406147], [-1.433009, 11.791934, 16.443214], [-1.417472, 11.855249, 19.457475], [2.96692, 4.068848, 11.802406], [2.915668, 4.030594, 14.91695], [2.942041, 4.049685, 18.015925], [-0.078921, 7.811996, 11.811677], [-0.031733, 7.869175, 14.91695], [-0.049721, 7.826527, 17.990898], [-0.112225, 7.848266, 0.025496], [1.35561, 1.830986, 10.388042], [1.315465, 1.767026, 13.408784], [1.305074, 1.728429, 16.443214], [1.356938, 1.811464, 19.464338], [1.558445, 10.148401, 13.416999], [1.57886, 10.17134, 16.443214], [1.569187, 10.130252, 19.443024], [4.352112, 1.055924, 11.906256], [4.338338, 1.009316, 14.91695], [4.349848, 1.034751, 17.944832], [-1.452658, 10.894074, 11.908222], [-1.454404, 10.890453, 14.91695], [-1.447254, 10.887101, 17.963407], [-1.449129, 10.917469, -0.073514], [-0.003208, 4.813074, 10.303755], [0.007473, 4.758921, 13.398819], [0.005141, 4.781101, 16.443214], [-0.029686, 4.720794, 19.516244], [2.873093, 7.141459, 13.416386], [2.878793, 7.118669, 16.443214], [2.84168, 7.029744, 19.491105]]}}, "run_times": ["r²SCAN relaxation of a strained layer in the DFT code, 2 runs (20 atoms): 20 to 41 s each on 16 vCPUs (AMD EPYC).", "r²SCAN bands and permittivity of a strained layer in the DFT code, 2 runs (20 atoms): 238 to 255 s each on 16 vCPUs (AMD EPYC).", "r²SCAN, HSE06, dielectric-dependent hybrid and spin–orbit levels of a strained layer in the DFT code, 2 runs (20 atoms): 62 to 111 s each on 16 vCPUs (AMD EPYC, Intel Xeon).", "r²SCAN relaxation of the superlattice (140 atoms): 168 s on 16 vCPUs (Intel Xeon)."]}